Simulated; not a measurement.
{"series": "A molecule parts over two of the surface's atoms (the etchant: HI; the proton's relay: none; the atoms to which its halves are drawn: a cation and OH)", "what_changes": "the surface and its site", "about": "These values are gathered from the members' own records, and the series may have further members that aren't given here. A pair of members is compared in the methods that have both. The methods disagree on it if two put it in opposite orders, each by more than any stated margin, and it's otherwise too close to tell if one is within that margin. Signs are counted likewise. A percentage is null where the mean size is within the margin. Agreement between methods doesn't show that they're right.", "quantities": [{"quantity": "the barrier from the lowest earlier minimum on the surface to the saddle, in eV", "methods_and_checks": ["Plane-wave PAW DFT on slabs in VASP 6.6.1, with no zero-point terms. A learned potential proposed the structures, r²SCAN+rVV10 converged them, and any other method is a single point on those. This sort of step hasn't been checked against measurements. Where 17 saddles from the same search were set against experiments, mostly for small molecules on silicon and metals, r²SCAN+rVV10's energy from the gas was off by 0.38 eV on average (70% of their mean size), and too low in 16. These checks, and any counts of repeated searches, are from calculations in our DFT code, another code. The quickest 26 of 28 steps that were searched afresh in both codes had the same sort of outcome, though in one a search found only a part of the path. Their r²SCAN+rVV10 barriers and other energies differed by a mean 0.018 eV (under 2%), and by at most 0.05 eV but for two reaction energies (0.13 and 0.28 eV), whose searches probably found different products. The other 2 weren't compared. RPBE has no dispersion term, so can put a state that dispersion binds, as it does a large adsorbed molecule, far too high. The methods' agreement is therefore also counted without it."], "members": [{"member": "AlN(0001), with OH on three in four of the top Al atoms and H₂O on the rest; Al and OH", "note": "No path was found."}, {"member": "AlN(10-10), with one OH on each top Al and one H on each top N; Al and OH", "note": "The path rises with no saddle."}, {"member": "GaN(10-10), with one OH on each top Ga and one H on each top N; Ga and OH", "note": "The path rises with no saddle."}, {"member": "amorphous Ta₂O₅ with 4.7 OH per nm²; Ta and OH", "note": "Only a later part of the step has a saddle."}, {"member": "hydroxylated MgO(111), with 13.1 bridging OH per nm²; Mg and OH", "note": "No saddle was found, and the barrier is unknown."}, {"member": "hydroxylated bixbyite In₂O₃(111), with 3.4 bridging OH per nm²; In and OH", "note": "A path with no barrier was found."}, {"member": "hydroxylated bixbyite Y₂O₃(111), with 3.1 bridging OH per nm²; Y and OH", "note": "A path with no barrier was found."}, {"member": "hydroxylated hexagonal La₂O₃(0001), with 10.0 OH per nm²; La and OH", "note": "The path rises with no saddle."}, {"member": "hydroxylated monoclinic ZrO₂(-111), with 2.3 terminal OH, 2.3 bridging OH and 2.3 H₂O per nm²; Zr and OH", "note": "A path with no barrier was found."}, {"member": "hydroxylated monoclinic ZrO₂(001), with 7.5 bridging OH per nm²; Zr and OH", "note": "Its own record lists a doubt.", "r²SCAN+rVV10": 0.08, "HSE06-D3(BJ)": 0.1, "rev-vdW-DF2": 0.08, "RPBE": 0.03}, {"member": "hydroxylated rutile SnO₂(110), with 4.7 terminal OH and 4.7 bridging OH per nm²; Sn and OH", "note": "No saddle was found, and the barrier is unknown. "}, {"member": "hydroxylated wurtzite ZnO(0001), with 5.6 bridging OH per nm²; Zn and OH", "note": "A path with no barrier was found."}, {"member": "hydroxylated wurtzite ZnO(10-10), with 3.0 terminal OH, 3.0 bridging OH and 3.0 H₂O per nm²; Zn and OH", "note": "A path with no barrier was found."}, {"member": "hydroxylated α-Al₂O₃(0001), with 5.1 terminal OH and 5.1 bridging OH per nm²; Al and OH", "note": "Its own record lists a doubt. Its path starts with one bond already parted, for which no saddle was located. Its saddle is very loose, or another motion's.", "r²SCAN+rVV10": 0.02, "HSE06-D3(BJ)": 0.01, "rev-vdW-DF2": 0.02, "RPBE": 0.03}, {"member": "hydroxylated α-Al₂O₃(1-102), with 4.1 terminal OH and 4.1 bridging OH per nm²; Al and OH", "note": "A path with no barrier was found."}, {"member": "hydroxylated β-Ga₂O₃(010), with 5.8 terminal OH and 5.8 bridging OH per nm²; Ga and OH", "note": "Only a later part of the step has a saddle."}], "agreement": {"margin": 0.03, "all methods but RPBE": {"on_each_member's_sign": {"agree": 1, "disagree": 0, "too_close_to_tell": 1}, "on_each_pair's_order": {"agree": 1, "disagree": 0}}, "all methods": {"on_each_member's_sign": {"agree": 0, "disagree": 0, "too_close_to_tell": 2}, "on_each_pair's_order": {"agree": 0, "disagree": 0, "too_close_to_tell": 1}}, "HSE06-D3(BJ) against r²SCAN+rVV10": {"on_each_member's_sign": {"agree": 1, "disagree": 0, "too_close_to_tell": 1}, "on_each_pair's_order": {"agree": 1, "disagree": 0}, "mean_difference": 0.005, "mean_absolute_difference_as_percent_of_the_mean_size": 30.0, "mean_absolute_difference_in_changes_between_members_as_percent_of_their_mean_size": 50.0}, "rev-vdW-DF2 against r²SCAN+rVV10": {"on_each_member's_sign": {"agree": 1, "disagree": 0, "too_close_to_tell": 1}, "on_each_pair's_order": {"agree": 1, "disagree": 0}, "mean_difference": 0.0, "mean_absolute_difference_as_percent_of_the_mean_size": 0.0, "mean_absolute_difference_in_changes_between_members_as_percent_of_their_mean_size": 0.0}, "RPBE against r²SCAN+rVV10": {"on_each_member's_sign": {"agree": 0, "disagree": 0, "too_close_to_tell": 2}, "on_each_pair's_order": {"agree": 0, "disagree": 0, "too_close_to_tell": 1}, "mean_difference": -0.02, "mean_absolute_difference_as_percent_of_the_mean_size": 60.0, "mean_absolute_difference_in_changes_between_members_as_percent_of_their_mean_size": 100.0}}}, {"quantity": "the largest rise on the whole way from the reactants to the products, any desorption included, in eV", "methods_and_checks": ["Plane-wave PAW DFT on slabs in VASP 6.6.1, with no zero-point terms. A learned potential proposed the structures, r²SCAN+rVV10 converged them, and any other method is a single point on those. This sort of step hasn't been checked against measurements. Where 17 saddles from the same search were set against experiments, mostly for small molecules on silicon and metals, r²SCAN+rVV10's energy from the gas was off by 0.38 eV on average (70% of their mean size), and too low in 16. These checks, and any counts of repeated searches, are from calculations in our DFT code, another code. The quickest 26 of 28 steps that were searched afresh in both codes had the same sort of outcome, though in one a search found only a part of the path. Their r²SCAN+rVV10 barriers and other energies differed by a mean 0.018 eV (under 2%), and by at most 0.05 eV but for two reaction energies (0.13 and 0.28 eV), whose searches probably found different products. The other 2 weren't compared. RPBE has no dispersion term, so can put a state that dispersion binds, as it does a large adsorbed molecule, far too high. The methods' agreement is therefore also counted without it."], "members": [{"member": "AlN(0001), with OH on three in four of the top Al atoms and H₂O on the rest; Al and OH", "note": "No path was found."}, {"member": "AlN(10-10), with one OH on each top Al and one H on each top N; Al and OH", "note": "No saddle was found. Its own record lists a doubt. Its path starts with one bond already parted, for which no saddle was located.", "r²SCAN+rVV10": 0.89, "HSE06-D3(BJ)": 0.71, "rev-vdW-DF2": 0.75, "RPBE": 0.32}, {"member": "GaN(10-10), with one OH on each top Ga and one H on each top N; Ga and OH", "note": "No saddle was found. Its own record lists a doubt. Its path starts with one bond already parted, for which no saddle was located.", "r²SCAN+rVV10": 0.43, "HSE06-D3(BJ)": 0.3, "rev-vdW-DF2": 0.3, "RPBE": 0.0}, {"member": "amorphous Ta₂O₅ with 4.7 OH per nm²; Ta and OH", "note": "Only a later part of the step has a saddle."}, {"member": "hydroxylated MgO(111), with 13.1 bridging OH per nm²; Mg and OH", "note": "No saddle was found, and the barrier is unknown."}, {"member": "hydroxylated bixbyite In₂O₃(111), with 3.4 bridging OH per nm²; In and OH", "note": "No saddle was found. In r²SCAN+rVV10 its surface after the step lies 0.43 eV above the lowest product found, so a better way to the gas may need up to that much less.", "r²SCAN+rVV10": 1.03, "HSE06-D3(BJ)": 0.95, "rev-vdW-DF2": 0.88, "RPBE": 0.52}, {"member": "hydroxylated bixbyite Y₂O₃(111), with 3.1 bridging OH per nm²; Y and OH", "note": "No saddle was found. Its own record lists a doubt. In r²SCAN+rVV10 its surface after the step lies 0.60 eV above the lowest product found, so a better way to the gas may need up to that much less. Once what leaves is taken away, I139 moves by 2.1 Å and bonds to Y117 and Y106. No path with both motions was calculated, and one may rise higher.", "r²SCAN+rVV10": 0.08, "HSE06-D3(BJ)": 0.0, "rev-vdW-DF2": 0.05, "RPBE": 0.13}, {"member": "hydroxylated hexagonal La₂O₃(0001), with 10.0 OH per nm²; La and OH", "note": "No saddle was found. Its own record lists a doubt. Its path starts with one bond already parted, for which no saddle was located. In r²SCAN+rVV10 its surface after the step lies 0.28 eV above the lowest product found, so a better way to the gas may need up to that much less.", "r²SCAN+rVV10": 0.76, "HSE06-D3(BJ)": 0.69, "rev-vdW-DF2": 0.69, "RPBE": 0.36}, {"member": "hydroxylated monoclinic ZrO₂(-111), with 2.3 terminal OH, 2.3 bridging OH and 2.3 H₂O per nm²; Zr and OH", "note": "No saddle was found.", "r²SCAN+rVV10": 1.19, "HSE06-D3(BJ)": 1.1, "rev-vdW-DF2": 1.05, "RPBE": 0.4}, {"member": "hydroxylated monoclinic ZrO₂(001), with 7.5 bridging OH per nm²; Zr and OH", "note": "Its own record lists a doubt.", "r²SCAN+rVV10": 1.24, "HSE06-D3(BJ)": 1.11, "rev-vdW-DF2": 1.04, "RPBE": 0.3}, {"member": "hydroxylated rutile SnO₂(110), with 4.7 terminal OH and 4.7 bridging OH per nm²; Sn and OH", "note": "No saddle was found, and the barrier is unknown. "}, {"member": "hydroxylated wurtzite ZnO(0001), with 5.6 bridging OH per nm²; Zn and OH", "note": "No saddle was found. Its own record lists a doubt. In r²SCAN+rVV10 its surface after the step lies 0.20 eV above the lowest product found, so a better way to the gas may need up to that much less.", "r²SCAN+rVV10": 1.16, "HSE06-D3(BJ)": 1.1, "rev-vdW-DF2": 1.02, "RPBE": 0.59}, {"member": "hydroxylated wurtzite ZnO(10-10), with 3.0 terminal OH, 3.0 bridging OH and 3.0 H₂O per nm²; Zn and OH", "note": "A path with no barrier was found. The rise from the adsorbed complex is unknown."}, {"member": "hydroxylated α-Al₂O₃(0001), with 5.1 terminal OH and 5.1 bridging OH per nm²; Al and OH", "note": "Its own record lists a doubt. Its path starts with one bond already parted, for which no saddle was located.", "r²SCAN+rVV10": 0.84, "HSE06-D3(BJ)": 0.72, "rev-vdW-DF2": 0.76, "RPBE": 0.09}, {"member": "hydroxylated α-Al₂O₃(1-102), with 4.1 terminal OH and 4.1 bridging OH per nm²; Al and OH", "note": "No saddle was found. In r²SCAN+rVV10 its surface after the step lies 0.30 eV above the lowest product found, so a better way to the gas may need up to that much less.", "r²SCAN+rVV10": 1.53, "HSE06-D3(BJ)": 1.44, "rev-vdW-DF2": 1.33, "RPBE": 0.82}, {"member": "hydroxylated β-Ga₂O₃(010), with 5.8 terminal OH and 5.8 bridging OH per nm²; Ga and OH", "note": "Only a later part of the step has a saddle."}], "agreement": {"margin": 0.03, "all methods but RPBE": {"on_each_member's_sign": {"agree": 9, "disagree": 0, "too_close_to_tell": 1}, "on_each_pair's_order": {"agree": 39, "disagree": 0, "too_close_to_tell": 6}}, "all methods": {"on_each_member's_sign": {"agree": 8, "disagree": 0, "too_close_to_tell": 2}, "on_each_pair's_order": {"agree": 33, "disagree": 9, "too_close_to_tell": 3}}, "HSE06-D3(BJ) against r²SCAN+rVV10": {"on_each_member's_sign": {"agree": 9, "disagree": 0, "too_close_to_tell": 1}, "on_each_pair's_order": {"agree": 39, "disagree": 0, "too_close_to_tell": 6}, "mean_difference": -0.103, "mean_absolute_difference_as_percent_of_the_mean_size": 11.3, "mean_absolute_difference_in_changes_between_members_as_percent_of_their_mean_size": 8.5}, "rev-vdW-DF2 against r²SCAN+rVV10": {"on_each_member's_sign": {"agree": 10, "disagree": 0}, "on_each_pair's_order": {"agree": 41, "disagree": 0, "too_close_to_tell": 4}, "mean_difference": -0.128, "mean_absolute_difference_as_percent_of_the_mean_size": 14.0, "mean_absolute_difference_in_changes_between_members_as_percent_of_their_mean_size": 12.8}, "RPBE against r²SCAN+rVV10": {"on_each_member's_sign": {"agree": 9, "disagree": 0, "too_close_to_tell": 1}, "on_each_pair's_order": {"agree": 34, "disagree": 9, "too_close_to_tell": 2}, "mean_difference": -0.562, "mean_absolute_difference_as_percent_of_the_mean_size": 62.5, "mean_absolute_difference_in_changes_between_members_as_percent_of_their_mean_size": 63.0}}}, {"quantity": "the saddle's energy from the gas, in eV", "methods_and_checks": ["Plane-wave PAW DFT on slabs in VASP 6.6.1, with no zero-point terms. A learned potential proposed the structures, r²SCAN+rVV10 converged them, and any other method is a single point on those. This sort of step hasn't been checked against measurements. Where 17 saddles from the same search were set against experiments, mostly for small molecules on silicon and metals, r²SCAN+rVV10's energy from the gas was off by 0.38 eV on average (70% of their mean size), and too low in 16. These checks, and any counts of repeated searches, are from calculations in our DFT code, another code. The quickest 26 of 28 steps that were searched afresh in both codes had the same sort of outcome, though in one a search found only a part of the path. Their r²SCAN+rVV10 barriers and other energies differed by a mean 0.018 eV (under 2%), and by at most 0.05 eV but for two reaction energies (0.13 and 0.28 eV), whose searches probably found different products. The other 2 weren't compared. RPBE has no dispersion term, so can put a state that dispersion binds, as it does a large adsorbed molecule, far too high. The methods' agreement is therefore also counted without it."], "members": [{"member": "AlN(0001), with OH on three in four of the top Al atoms and H₂O on the rest; Al and OH", "note": "No path was found."}, {"member": "AlN(10-10), with one OH on each top Al and one H on each top N; Al and OH", "note": "The path rises with no saddle."}, {"member": "GaN(10-10), with one OH on each top Ga and one H on each top N; Ga and OH", "note": "The path rises with no saddle."}, {"member": "amorphous Ta₂O₅ with 4.7 OH per nm²; Ta and OH", "note": "Only a later part of the step has a saddle."}, {"member": "hydroxylated MgO(111), with 13.1 bridging OH per nm²; Mg and OH", "note": "No saddle was found, and the barrier is unknown."}, {"member": "hydroxylated bixbyite In₂O₃(111), with 3.4 bridging OH per nm²; In and OH", "note": "A path with no barrier was found."}, {"member": "hydroxylated bixbyite Y₂O₃(111), with 3.1 bridging OH per nm²; Y and OH", "note": "A path with no barrier was found."}, {"member": "hydroxylated hexagonal La₂O₃(0001), with 10.0 OH per nm²; La and OH", "note": "The path rises with no saddle."}, {"member": "hydroxylated monoclinic ZrO₂(-111), with 2.3 terminal OH, 2.3 bridging OH and 2.3 H₂O per nm²; Zr and OH", "note": "A path with no barrier was found."}, {"member": "hydroxylated monoclinic ZrO₂(001), with 7.5 bridging OH per nm²; Zr and OH", "note": "Its own record lists a doubt.", "r²SCAN+rVV10": -0.38, "HSE06-D3(BJ)": -0.45, "rev-vdW-DF2": -0.33, "RPBE": 0.18}, {"member": "hydroxylated rutile SnO₂(110), with 4.7 terminal OH and 4.7 bridging OH per nm²; Sn and OH", "note": "No saddle was found, and the barrier is unknown. "}, {"member": "hydroxylated wurtzite ZnO(0001), with 5.6 bridging OH per nm²; Zn and OH", "note": "A path with no barrier was found."}, {"member": "hydroxylated wurtzite ZnO(10-10), with 3.0 terminal OH, 3.0 bridging OH and 3.0 H₂O per nm²; Zn and OH", "note": "A path with no barrier was found."}, {"member": "hydroxylated α-Al₂O₃(0001), with 5.1 terminal OH and 5.1 bridging OH per nm²; Al and OH", "note": "Its own record lists a doubt. Its path starts with one bond already parted, for which no saddle was located. Its saddle is very loose, or another motion's.", "r²SCAN+rVV10": -0.84, "HSE06-D3(BJ)": -0.95, "rev-vdW-DF2": -0.78, "RPBE": -0.07}, {"member": "hydroxylated α-Al₂O₃(1-102), with 4.1 terminal OH and 4.1 bridging OH per nm²; Al and OH", "note": "A path with no barrier was found."}, {"member": "hydroxylated β-Ga₂O₃(010), with 5.8 terminal OH and 5.8 bridging OH per nm²; Ga and OH", "note": "Only a later part of the step has a saddle."}], "agreement": {"margin": 0.03, "all methods but RPBE": {"on_each_member's_sign": {"agree": 2, "disagree": 0}, "on_each_pair's_order": {"agree": 1, "disagree": 0}}, "all methods": {"on_each_member's_sign": {"agree": 1, "disagree": 1}, "on_each_pair's_order": {"agree": 1, "disagree": 0}}, "HSE06-D3(BJ) against r²SCAN+rVV10": {"on_each_member's_sign": {"agree": 2, "disagree": 0}, "on_each_pair's_order": {"agree": 1, "disagree": 0}, "mean_difference": -0.09, "mean_absolute_difference_as_percent_of_the_mean_size": 14.8, "mean_absolute_difference_in_changes_between_members_as_percent_of_their_mean_size": 8.7}, "rev-vdW-DF2 against r²SCAN+rVV10": {"on_each_member's_sign": {"agree": 2, "disagree": 0}, "on_each_pair's_order": {"agree": 1, "disagree": 0}, "mean_difference": 0.055, "mean_absolute_difference_as_percent_of_the_mean_size": 9.0, "mean_absolute_difference_in_changes_between_members_as_percent_of_their_mean_size": 2.2}, "RPBE against r²SCAN+rVV10": {"on_each_member's_sign": {"agree": 1, "disagree": 1}, "on_each_pair's_order": {"agree": 1, "disagree": 0}, "mean_difference": 0.665, "mean_absolute_difference_as_percent_of_the_mean_size": 109.0, "mean_absolute_difference_in_changes_between_members_as_percent_of_their_mean_size": 45.7}}}, {"quantity": "the reaction energy, in eV", "methods_and_checks": ["Plane-wave PAW DFT on slabs in VASP 6.6.1, with no zero-point terms. A learned potential proposed the structures, r²SCAN+rVV10 converged them, and any other method is a single point on those. This sort of step hasn't been checked against measurements. Where 17 saddles from the same search were set against experiments, mostly for small molecules on silicon and metals, r²SCAN+rVV10's energy from the gas was off by 0.38 eV on average (70% of their mean size), and too low in 16. These checks, and any counts of repeated searches, are from calculations in our DFT code, another code. The quickest 26 of 28 steps that were searched afresh in both codes had the same sort of outcome, though in one a search found only a part of the path. Their r²SCAN+rVV10 barriers and other energies differed by a mean 0.018 eV (under 2%), and by at most 0.05 eV but for two reaction energies (0.13 and 0.28 eV), whose searches probably found different products. The other 2 weren't compared. RPBE has no dispersion term, so can put a state that dispersion binds, as it does a large adsorbed molecule, far too high. The methods' agreement is therefore also counted without it."], "members": [{"member": "AlN(0001), with OH on three in four of the top Al atoms and H₂O on the rest; Al and OH", "note": "Its own record lists a doubt.", "r²SCAN+rVV10": -0.06, "HSE06-D3(BJ)": -0.39, "rev-vdW-DF2": -0.08, "RPBE": 0.22}, {"member": "AlN(10-10), with one OH on each top Al and one H on each top N; Al and OH", "note": "Its own record lists a doubt.", "r²SCAN+rVV10": -0.01, "HSE06-D3(BJ)": -0.32, "rev-vdW-DF2": -0.04, "RPBE": 0.15}, {"member": "GaN(10-10), with one OH on each top Ga and one H on each top N; Ga and OH", "note": "Its own record lists a doubt.", "r²SCAN+rVV10": -0.7, "HSE06-D3(BJ)": -0.94, "rev-vdW-DF2": -0.67, "RPBE": -0.47}, {"member": "amorphous Ta₂O₅ with 4.7 OH per nm²; Ta and OH", "note": "Its own record lists a doubt. It's to the lowest product found, which is at another bond or site than the path. The path's own is -0.24 eV in r²SCAN+rVV10.", "r²SCAN+rVV10": -0.44, "HSE06-D3(BJ)": -0.75, "rev-vdW-DF2": -0.46, "RPBE": -0.37}, {"member": "hydroxylated MgO(111), with 13.1 bridging OH per nm²; Mg and OH", "note": "Its own record lists a doubt.", "r²SCAN+rVV10": -0.35, "HSE06-D3(BJ)": -0.76, "rev-vdW-DF2": -0.37, "RPBE": -0.32}, {"member": "hydroxylated bixbyite In₂O₃(111), with 3.4 bridging OH per nm²; In and OH", "note": "It's to the lowest product found, which is at another bond or site than the path. The path's own is -0.97 eV in r²SCAN+rVV10.", "r²SCAN+rVV10": -1.4, "HSE06-D3(BJ)": -1.68, "rev-vdW-DF2": -1.32, "RPBE": -1.09}, {"member": "hydroxylated bixbyite Y₂O₃(111), with 3.1 bridging OH per nm²; Y and OH", "note": "Its own record lists a doubt. It's to the lowest product found, which is at another bond or site than the path. The path's own is -0.65 eV in r²SCAN+rVV10.", "r²SCAN+rVV10": -1.25, "HSE06-D3(BJ)": -1.56, "rev-vdW-DF2": -1.12, "RPBE": -0.97}, {"member": "hydroxylated hexagonal La₂O₃(0001), with 10.0 OH per nm²; La and OH", "note": "Its own record lists a doubt. It's to the lowest product found, which is at another bond or site than the path. The path's own is -1.30 eV in r²SCAN+rVV10. r²SCAN+rVV10 chose that product, and in RPBE the record's other one is lower.", "r²SCAN+rVV10": -1.58, "HSE06-D3(BJ)": -1.92, "rev-vdW-DF2": -1.42, "RPBE": -1.03}, {"member": "hydroxylated monoclinic ZrO₂(-111), with 2.3 terminal OH, 2.3 bridging OH and 2.3 H₂O per nm²; Zr and OH", "r²SCAN+rVV10": -0.52, "HSE06-D3(BJ)": -0.81, "rev-vdW-DF2": -0.47, "RPBE": -0.49}, {"member": "hydroxylated monoclinic ZrO₂(001), with 7.5 bridging OH per nm²; Zr and OH", "note": "Its own record lists a doubt.", "r²SCAN+rVV10": 0.21, "HSE06-D3(BJ)": -0.12, "rev-vdW-DF2": 0.15, "RPBE": -0.02}, {"member": "hydroxylated rutile SnO₂(110), with 4.7 terminal OH and 4.7 bridging OH per nm²; Sn and OH", "note": "Its own record lists a doubt. ", "r²SCAN+rVV10": -0.48, "HSE06-D3(BJ)": -0.76, "rev-vdW-DF2": -0.49, "RPBE": -0.31}, {"member": "hydroxylated wurtzite ZnO(0001), with 5.6 bridging OH per nm²; Zn and OH", "note": "Its own record lists a doubt. It's to the lowest product found, which is at another bond or site than the path. The path's own is -1.39 eV in r²SCAN+rVV10.", "r²SCAN+rVV10": -1.59, "HSE06-D3(BJ)": -1.9, "rev-vdW-DF2": -1.53, "RPBE": -1.46}, {"member": "hydroxylated wurtzite ZnO(10-10), with 3.0 terminal OH, 3.0 bridging OH and 3.0 H₂O per nm²; Zn and OH", "r²SCAN+rVV10": -1.1, "HSE06-D3(BJ)": -1.33, "rev-vdW-DF2": -1.01, "RPBE": -0.91}, {"member": "hydroxylated α-Al₂O₃(0001), with 5.1 terminal OH and 5.1 bridging OH per nm²; Al and OH", "note": "Its own record lists a doubt.", "r²SCAN+rVV10": -0.25, "HSE06-D3(BJ)": -0.49, "rev-vdW-DF2": -0.24, "RPBE": -0.13}, {"member": "hydroxylated α-Al₂O₃(1-102), with 4.1 terminal OH and 4.1 bridging OH per nm²; Al and OH", "note": "It's to the lowest product found, which is at another bond or site than the path. The path's own is +0.04 eV in r²SCAN+rVV10.", "r²SCAN+rVV10": -0.26, "HSE06-D3(BJ)": -0.55, "rev-vdW-DF2": -0.23, "RPBE": -0.12}, {"member": "hydroxylated β-Ga₂O₃(010), with 5.8 terminal OH and 5.8 bridging OH per nm²; Ga and OH", "note": "Its own record lists a doubt. It's to the lowest product found. The path's own is -0.01 eV in r²SCAN+rVV10.", "r²SCAN+rVV10": -0.7, "HSE06-D3(BJ)": -0.93, "rev-vdW-DF2": -0.67, "RPBE": -0.56}], "agreement": {"margin": 0.03, "all methods but RPBE": {"on_each_member's_sign": {"agree": 14, "disagree": 1, "too_close_to_tell": 1}, "on_each_pair's_order": {"agree": 112, "disagree": 0, "too_close_to_tell": 8}}, "all methods": {"on_each_member's_sign": {"agree": 13, "disagree": 3}, "on_each_pair's_order": {"agree": 107, "disagree": 5, "too_close_to_tell": 8}}, "HSE06-D3(BJ) against r²SCAN+rVV10": {"on_each_member's_sign": {"agree": 14, "disagree": 1, "too_close_to_tell": 1}, "on_each_pair's_order": {"agree": 114, "disagree": 0, "too_close_to_tell": 6}, "mean_difference": -0.296, "mean_absolute_difference_as_percent_of_the_mean_size": 43.4, "mean_absolute_difference_in_changes_between_members_as_percent_of_their_mean_size": 8.0}, "rev-vdW-DF2 against r²SCAN+rVV10": {"on_each_member's_sign": {"agree": 15, "disagree": 0, "too_close_to_tell": 1}, "on_each_pair's_order": {"agree": 114, "disagree": 0, "too_close_to_tell": 6}, "mean_difference": 0.0319, "mean_absolute_difference_as_percent_of_the_mean_size": 7.6, "mean_absolute_difference_in_changes_between_members_as_percent_of_their_mean_size": 10.6}, "RPBE against r²SCAN+rVV10": {"on_each_member's_sign": {"agree": 13, "disagree": 1, "too_close_to_tell": 2}, "on_each_pair's_order": {"agree": 110, "disagree": 5, "too_close_to_tell": 5}, "mean_difference": 0.163, "mean_absolute_difference_as_percent_of_the_mean_size": 28.1, "mean_absolute_difference_in_changes_between_members_as_percent_of_their_mean_size": 26.6}}}, {"quantity": "the adsorption energy, in eV", "methods_and_checks": ["Plane-wave PAW DFT on slabs in VASP 6.6.1, with no zero-point terms. A learned potential proposed the structures, r²SCAN+rVV10 converged them, and any other method is a single point on those. This sort of step hasn't been checked against measurements. Where 17 saddles from the same search were set against experiments, mostly for small molecules on silicon and metals, r²SCAN+rVV10's energy from the gas was off by 0.38 eV on average (70% of their mean size), and too low in 16. These checks, and any counts of repeated searches, are from calculations in our DFT code, another code. The quickest 26 of 28 steps that were searched afresh in both codes had the same sort of outcome, though in one a search found only a part of the path. Their r²SCAN+rVV10 barriers and other energies differed by a mean 0.018 eV (under 2%), and by at most 0.05 eV but for two reaction energies (0.13 and 0.28 eV), whose searches probably found different products. The other 2 weren't compared. RPBE has no dispersion term, so can put a state that dispersion binds, as it does a large adsorbed molecule, far too high. The methods' agreement is therefore also counted without it."], "members": [{"member": "amorphous Ta₂O₅ with 4.7 OH per nm²; Ta and OH", "note": "Its own record lists a doubt. Its path starts with one bond already parted, for which no saddle was located.", "r²SCAN+rVV10": -0.49, "HSE06-D3(BJ)": -0.64, "rev-vdW-DF2": -0.47, "RPBE": 0.07}, {"member": "hydroxylated bixbyite Y₂O₃(111), with 3.1 bridging OH per nm²; Y and OH", "note": "Its own record lists a doubt.", "r²SCAN+rVV10": -0.22, "HSE06-D3(BJ)": -0.3, "rev-vdW-DF2": -0.19, "RPBE": 0.13}, {"member": "hydroxylated monoclinic ZrO₂(001), with 7.5 bridging OH per nm²; Zr and OH", "note": "Its own record lists a doubt.", "r²SCAN+rVV10": -0.46, "HSE06-D3(BJ)": -0.56, "rev-vdW-DF2": -0.41, "RPBE": 0.14}, {"member": "hydroxylated wurtzite ZnO(10-10), with 3.0 terminal OH, 3.0 bridging OH and 3.0 H₂O per nm²; Zn and OH", "r²SCAN+rVV10": -0.27, "HSE06-D3(BJ)": -0.29, "rev-vdW-DF2": -0.2, "RPBE": 0.24}, {"member": "hydroxylated β-Ga₂O₃(010), with 5.8 terminal OH and 5.8 bridging OH per nm²; Ga and OH", "note": "Its own record lists a doubt. Its path starts with one bond already parted, for which no saddle was located.", "r²SCAN+rVV10": -0.42, "HSE06-D3(BJ)": -0.46, "rev-vdW-DF2": -0.36, "RPBE": 0.13}], "agreement": {"margin": 0.03, "all methods but RPBE": {"on_each_member's_sign": {"agree": 5, "disagree": 0}, "on_each_pair's_order": {"agree": 8, "disagree": 0, "too_close_to_tell": 2}}, "all methods": {"on_each_member's_sign": {"agree": 0, "disagree": 5}, "on_each_pair's_order": {"agree": 5, "disagree": 1, "too_close_to_tell": 4}}, "HSE06-D3(BJ) against r²SCAN+rVV10": {"on_each_member's_sign": {"agree": 5, "disagree": 0}, "on_each_pair's_order": {"agree": 8, "disagree": 0, "too_close_to_tell": 2}, "mean_difference": -0.078, "mean_absolute_difference_as_percent_of_the_mean_size": 21.0, "mean_absolute_difference_in_changes_between_members_as_percent_of_their_mean_size": 43.8}, "rev-vdW-DF2 against r²SCAN+rVV10": {"on_each_member's_sign": {"agree": 5, "disagree": 0}, "on_each_pair's_order": {"agree": 8, "disagree": 0, "too_close_to_tell": 2}, "mean_difference": 0.046, "mean_absolute_difference_as_percent_of_the_mean_size": 12.4, "mean_absolute_difference_in_changes_between_members_as_percent_of_their_mean_size": 17.8}, "RPBE against r²SCAN+rVV10": {"on_each_member's_sign": {"agree": 0, "disagree": 5}, "on_each_pair's_order": {"agree": 5, "disagree": 1, "too_close_to_tell": 4}, "mean_difference": 0.514, "mean_absolute_difference_as_percent_of_the_mean_size": 138.2, "mean_absolute_difference_in_changes_between_members_as_percent_of_their_mean_size": 75.3}}}]}